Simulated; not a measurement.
{"film": "amorphous Si₄O₅N₂", "gas": "Kr", "method": "Plane-wave PAW DFT in VASP 6.6.1, at Γ, in fixed periodic cells with one neutral molecule or atom of the gas. The learned potential PET-MAD-S 1.6, with D3, proposed the sites and paths, and chose the optimiser's steps. Any structure here was then relaxed on r²SCAN+rVV10's own forces, with a cutoff of 400 eV and VASP's standard PAW datasets for most non-metals. Those settings also gave the vibrations, and leave multiple bonds such as N₂'s about 1% too long. Energies are single points at those structures, with more accurate datasets and a cutoff of 600 eV, in r²SCAN+rVV10, rev-vdW-DF2, PBE0-D3(BJ) and r²SCAN. The last lacks long-range dispersion, and any of them may prefer another site or path than the first's. Spin is assumed to be absent. Energies have no zero-point or thermal term, unless they say so.", "cells": "The film is modelled by 6 periodic cells, with no surface, which were chosen from 32 for a low energy, a wide gap and few dangling bonds. First learned NEP potentials quenched them from the melt at a median of about 4 K/ps and a chosen density, with springs against gas molecules, and the learned PET-MAD-S 1.6 annealed those. r²SCAN, in an earlier build of our DFT code, then aged each by keeping whichever of over 100 local disturbances lowered it, and r²SCAN+rVV10 relaxed it to zero stress. This case tried 5 of them, with their atoms relaxed again in VASP.", "check_against_measurements": "This case has no verdict of its own. r²SCAN+rVV10's medians, with zero-point energy, were compared with measurements by marks that were set beforehand. For He, Ne, H₂, O₂, Ar and N₂ in plain, melt-quenched amorphous SiO₂ they're 0.07 eV from silica glass's heats of solution on average, and five bind too strongly. That passes the mark of 0.1 eV, but is 64% of their mean size, so it shows little more than that they're small. SiO₂ of ordinary density that was built by bond switching does the same.", "known_errors": "These are in r²SCAN+rVV10, with percentages of the values' mean size. A case's cells scatter by 0.12 eV (33%) on average, as a standard deviation, so a median of five is itself rough. In cells of 22 films, nearly all of light elements, eight k-points, relaxing at the final settings, or single points in a second code (our DFT code) each moved the value by at most 0.006 eV (under 2%) on average, as did eight copies of the cell with one molecule, in the learned potential. A harder search from another seed found a site more than 0.05 eV lower in 1 of 30 cells, by 0.38 eV (57% of that one).", "film_alone": {"atoms_in_a_cell": {"N": 20, "O": 50, "Si": 40}, "density_g_per_cm3": 2.5, "median_gap_at_Γ_eV": {"r²SCAN+rVV10": 4.25, "rev-vdW-DF2": 3.69, "PBE0-D3(BJ)": 6.07, "r²SCAN": 4.33}}, "definitions": "A cell's energy of solution is that of moving one molecule or atom from the vacuum to the lowest site found in that cell, and is negative where it binds. The gas has to stay whole, with no new covalent bond, though it may bind to a metal's ion, and H₂O, NH₃, HF and H₂ to any cation. The potential relaxed it from dozens of starts in each cell, and r²SCAN+rVV10 from the lowest few of those. A real film also has rare sites that cells so small lack, which could hold the first of a gas more tightly. The gas's vibrations are harmonic, with the film held. One whose force constant is negative or under 0.05 eV/Å² is listed as soft, and is raised to that wherever it's used. The film's strain energy is that of its atoms as they stand, with the gas taken away, minus the relaxed film's. Two of the film's atoms count as bonded up to 0.33 Å beyond their covalent radii's sum, but not a metal to a metal, Si or Ge, nor two cations that only share an edge. A bond is listed as broken or made only if their distance also changes by more than 0.5 Å.", "cells_with_a_value": 5, "median_energy_of_solution_eV": {"r²SCAN+rVV10": 0.03, "rev-vdW-DF2": 0.12, "PBE0-D3(BJ)": 0.04, "r²SCAN": 0.35}, "methods_with_dispersion_agree": {"on_the_sign": true, "spread_eV": 0.09}, "r²SCAN+rVV10's_median_with_the_gas's_zero-point_energy_eV": 0.04, "by_cell": {"cell 1": {"energy_above_the_free_gas_eV": {"r²SCAN+rVV10": -0.28, "rev-vdW-DF2": -0.22, "PBE0-D3(BJ)": -0.27, "r²SCAN": 0.0}, "r²SCAN+rVV10": {"zero-point_energy_above_the_free_gas's_eV": 0.01, "gas's_wavenumbers_per_cm": [50, 60, 70], "nearest_contacts_Å": "Kr···O 3.20, Kr···O 3.24, Kr···O 3.29, Kr···O 3.34, Kr···O 3.38, Kr···O 3.46", "gas's_Bader_charge": 0.02, "from_its_centre_to_the_untouched_film's_nearest_atom_Å": 3.15, "film's_largest_move_Å": "O 0.05", "film's_strain_energy_eV": 0.01, "film's_bonds_changed": "none", "film's_atoms_within_4_Å_of_that_centre": "O 0.94 1.06 2.87; O -0.92 2.39 -1.98; O -1.61 -2.02 -2.04; O 2.42 -2.30 0.07; O -1.71 -2.56 1.39; O 1.84 2.75 1.02; O 3.38 0.04 -0.91; O -2.47 -0.40 2.53; Si -2.95 -1.54 1.48; N -3.52 -1.18 -0.12; Si 3.60 -1.18 0.16; Si -3.08 -1.36 -1.78; O 0.07 -1.30 3.72; N -3.00 0.23 -2.55; Si 1.74 2.43 2.59; Si -2.11 1.77 -2.89"}}, "cell 2": {"energy_above_the_free_gas_eV": {"r²SCAN+rVV10": 0.13, "rev-vdW-DF2": 0.23, "PBE0-D3(BJ)": 0.15, "r²SCAN": 0.45}, "r²SCAN+rVV10": {"zero-point_energy_above_the_free_gas's_eV": 0.02, "gas's_wavenumbers_per_cm": [50, 60, 140], "nearest_contacts_Å": "Kr···O 2.88, Kr···O 2.95, Kr···O 3.19, Kr···O 3.21, Kr···O 3.21, Kr···O 3.23", "gas's_Bader_charge": 0.02, "from_its_centre_to_the_untouched_film's_nearest_atom_Å": 2.68, "film's_largest_move_Å": "O 0.22", "film's_strain_energy_eV": 0.12, "film's_bonds_changed": "none", "film's_atoms_within_4_Å_of_that_centre": "O -0.86 2.45 -1.26; O 0.05 -1.74 2.38; O 2.41 -0.62 1.99; O -2.20 0.46 -2.29; O -0.69 -3.11 -0.41; O 0.11 0.84 -3.12; Si 1.60 -2.03 1.97; O -1.48 0.21 2.96; Si 0.86 -3.13 -0.82; O 0.96 -2.32 -2.24; Si -1.20 1.68 -2.67; N 1.95 -2.76 0.47; O 2.47 1.36 -2.13; Si 0.30 3.52 -0.84; N 1.95 3.11 -0.16; O 3.68 0.79 0.08; Si -0.49 -0.88 3.65; Si 3.17 2.05 -0.84; Si 3.56 0.46 1.65"}}, "cell 3": {"energy_above_the_free_gas_eV": {"r²SCAN+rVV10": -0.29, "rev-vdW-DF2": -0.24, "PBE0-D3(BJ)": -0.27, "r²SCAN": 0.01}, "r²SCAN+rVV10": {"zero-point_energy_above_the_free_gas's_eV": 0.01, "gas's_wavenumbers_per_cm": [30, 50, 90], "nearest_contacts_Å": "Kr···O 3.21, Kr···O 3.23, Kr···O 3.35, Kr···N 3.38, Kr···O 3.39, Kr···O 3.42", "gas's_Bader_charge": 0.01, "from_its_centre_to_the_untouched_film's_nearest_atom_Å": 3.17, "film's_largest_move_Å": "O 0.05", "film's_strain_energy_eV": 0.01, "film's_bonds_changed": "none", "film's_atoms_within_4_Å_of_that_centre": "O 2.20 -0.03 -2.33; O 0.38 0.16 3.20; O -2.83 1.78 -0.17; N 0.84 -2.27 -2.36; O 0.73 2.78 1.80; O -1.92 1.51 2.40; O -1.23 -3.36 -0.65; Si -0.68 -2.97 -2.10; N -2.74 -2.18 1.22; Si -1.17 0.56 3.48; Si 1.30 -0.98 -3.35; O -1.78 -1.92 -2.68; Si -2.55 2.50 1.28; O 3.79 -0.07 -0.17; O -3.69 -0.61 -0.87; Si -1.60 -3.45 0.89; O -0.29 -3.49 1.85; Si 3.57 -0.63 -1.68"}}, "cell 4": {"energy_above_the_free_gas_eV": {"r²SCAN+rVV10": 0.14, "rev-vdW-DF2": 0.27, "PBE0-D3(BJ)": 0.17, "r²SCAN": 0.47}, "r²SCAN+rVV10": {"zero-point_energy_above_the_free_gas's_eV": 0.02, "gas's_wavenumbers_per_cm": [50, 80, 130], "nearest_contacts_Å": "Kr···O 2.85, Kr···O 3.05, Kr···O 3.08, Kr···O 3.09, Kr···O 3.16, Kr···O 3.17", "gas's_Bader_charge": 0.02, "from_its_centre_to_the_untouched_film's_nearest_atom_Å": 2.63, "film's_largest_move_Å": "O 0.23", "film's_strain_energy_eV": 0.11, "film's_bonds_changed": "none", "film's_atoms_within_4_Å_of_that_centre": "O 1.82 1.51 1.58; O -1.94 -0.97 -2.14; O 0.99 -1.24 -2.64; O -3.07 -0.29 0.14; O -0.68 -2.91 -1.02; O -2.23 1.65 1.54; O 0.89 -2.89 1.13; Si 1.67 0.48 2.85; O 1.23 1.58 -2.72; Si -3.09 -0.06 -1.47; O 2.94 1.82 -0.94; Si -0.42 -3.55 0.42; Si 0.91 0.19 -3.48; Si 2.68 2.43 0.52; O -0.70 3.52 0.88; N 2.28 -1.16 2.71; Si -1.97 -2.57 -1.92; Si -3.50 0.72 1.33; N 0.25 0.32 3.81; O -3.06 1.51 -1.80; O -0.63 0.40 -3.88; Si 1.36 -2.60 2.66; N -1.84 -3.27 1.35"}}, "cell 5": {"energy_above_the_free_gas_eV": {"r²SCAN+rVV10": 0.03, "rev-vdW-DF2": 0.12, "PBE0-D3(BJ)": 0.04, "r²SCAN": 0.35}, "r²SCAN+rVV10": {"zero-point_energy_above_the_free_gas's_eV": 0.01, "gas's_wavenumbers_per_cm": [50, 80, 110], "nearest_contacts_Å": "Kr···O 2.96, Kr···O 2.98, Kr···O 3.18, Kr···O 3.22, Kr···N 3.25, Kr···Si 3.31", "gas's_Bader_charge": 0.02, "from_its_centre_to_the_untouched_film's_nearest_atom_Å": 2.86, "film's_largest_move_Å": "O 0.13", "film's_strain_energy_eV": 0.07, "film's_bonds_changed": "none", "film's_atoms_within_4_Å_of_that_centre": "O 0.99 -2.77 -0.35; O -1.66 2.06 -1.38; O -3.16 0.10 -0.40; O 2.59 1.90 0.22; N 1.46 -1.27 2.60; Si -2.67 0.83 -1.78; O 1.53 1.39 2.60; O 2.26 0.46 -2.46; O -0.86 0.20 3.30; Si 0.79 0.16 3.32; O -2.06 -0.36 -2.70; O 0.43 3.42 -0.28; Si 0.01 -3.76 0.47; Si 2.58 -2.71 -0.63; O 3.26 -1.89 0.53; Si 2.93 1.64 1.82; Si 2.08 3.16 -0.62; Si -1.09 3.54 -1.11; O -0.27 -3.33 2.02; Si 3.10 -1.29 2.01; O -1.40 -3.72 -0.29"}}}, "run_times": ["r²SCAN+rVV10 relaxation and vibrations of the free gas, in VASP (1 atoms): 47 s on 16 vCPUs (AMD EPYC).", "single points in r²SCAN+rVV10, then rev-vdW-DF2, then r²SCAN, then PBE0-D3(BJ), in VASP, 16 runs (1 to 111 atoms): 177 to 1,612 s each on 16 vCPUs (AMD EPYC, Intel Xeon).", "r²SCAN+rVV10 relaxation of the film alone, in VASP, 10 runs (110 atoms): 214 to 476 s each on 16 vCPUs (AMD EPYC, Intel Xeon).", "the search for sites and paths with the learned potential PET-MAD-S 1.6, 5 runs (111 atoms): 1,236 to 2,859 s each on 16 vCPUs (AMD EPYC).", "r²SCAN+rVV10 relaxation of the gas at a site, in VASP, 14 runs (111 atoms): 168 to 413 s each on 16 vCPUs (AMD EPYC, Intel Xeon).", "r²SCAN+rVV10 search for the saddle at a top, in VASP, 12 runs (111 atoms): 292 to 708 s each on 16 vCPUs (AMD EPYC, Intel Xeon).", "r²SCAN+rVV10 relaxations from both sides of the highest top, in VASP, 5 runs (111 atoms): 1,429 to 1,864 s each on 16 vCPUs (AMD EPYC, Intel Xeon).", "single points in r²SCAN+rVV10, in VASP, 10 runs (110 atoms): 201 to 377 s each on 16 vCPUs (AMD EPYC, Intel Xeon).", "r²SCAN+rVV10 vibrations of the gas in the held film, in VASP, 10 runs (111 atoms): 395 to 716 s each on 16 vCPUs (AMD EPYC, Intel Xeon)."]}